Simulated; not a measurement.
{"formula": "Na3Tm2InSe6", "space_group": "C2/m", "property": "point defect", "of": {"defect": "Mg on Tm's site"}, "method": {"name": "r²SCAN+rVV10 supercell at one k-point, searched from several starting structures in PBEsol, corrected for its size, and set against HSE06's band edges", "program": "VASP 6.6.1, with our DFT code for the band edges and the permittivity, and pydefect 0.10.1 for the correction", "known_error": "Twenty-four acceptors' levels were 0.26 eV from measured ones on average, and mostly too deep, and localised holes were up to 0.8 eV too deep; formation energies were 0.5 eV off for Schottky and Frenkel pairs, nearly all in halides, and a like calculation of neutral oxygen vacancies was 0.8 eV off."}, "notes": ["Charges from +1 to −1 were calculated, in a supercell of 48 atoms whose images lie 10.8 Å apart. There, at one mean-value k-point, away from Γ, VASP relaxed nine defect structures with PBEsol, and then, with r²SCAN+rVV10, the best at each charge that the defect held. A relaxation stops, often at its first step in the second functional, once it is predicted to gain under 4 meV more in the first or 8 meV in the second, and that gain is counted. One that runs out of steps may have up to 50 meV left. The size correction (after Kumagai and Oba) uses a static permittivity of 9.2 to 16.6 by axis.", "Only the nearest neighbours are listed, so longer bonds may be left out.", "The remaining notes are on the crystal's structure and ground state.", "Tm is calculated as trivalent, with its 4f electrons held in the core, so their moment and levels are left out. Its PAW file is pslibrary's, regenerated with an added f projector that was set by agreement with VASP.", "Tm's empty 4f level may really lie below the conduction band, and narrow the gap.", "The gap in r²SCAN+rVV10 is typically 20 to 30% too narrow, by our tests."], "caution": "Some of these results are doubtful; see the notes after them.", "values": {"host_band_gap_eV": 2.21, "stable_charges": [0, -1], "further_charges_may_be_stable": true, "transition_levels": [{"charges": "0/-1", "above_valence_band_eV": 0.36, "below_conduction_band_eV": 1.84}], "formation_energy_with_fermi_level_at_valence_band_top_eV": {"+1": 0.66, "0": 0.57, "-1": 0.93}, "formation_energy_with_fermi_level_in_mid_gap_eV": -0.17, "growth_for_these_energies": {"favours_the_defect": "most", "chemical_potentials_from_elements_at_0_K_eV": {"Mg": -2.87, "Tm": -5.9}, "in_equilibrium_with": ["the phases into which the crystal would decompose, in its place", "solid NaInSe₂ from the Materials Project", "solid NaTmSe₂ (structure by analogy)", "solid MgSe from the Materials Project", "solid Na₂Se₃ (structure by analogy)", "solid Na₅In₂Se₆ (structure by analogy)"]}, "unpaired_electrons_outside_4f_shells": {"0": 1, "-1": 0}}, "structure": {"cell": {"a": 6.973, "b": 12.076, "c": 7.272, "beta": 108.61}, "sites": [["Na", "2a", 0, 0, 0], ["Na", "4g", 0, 0.3342, 0], ["Tm", "4h", 0, 0.1667, 0.5], ["In", "2d", 0, 0.5, 0.5], ["Se", "4i", 0.247, 0, 0.7281], ["Se", "8j", 0.2409, 0.3353, 0.7289]], "relaxed_in": "r²SCAN+rVV10", "starting_structure": "a calculated one from the Alexandria database"}, "ground_state": {"method": "r²SCAN+rVV10", "program": "our DFT code", "energy_above_hull_meV_per_atom": 19, "magnetic_order_without_4f_moments": "none"}, "notes_on_the_results": {"notes": ["Aligned by the mean electrostatic potential, HSE06's valence-band top lies 0.27 eV below r²SCAN+rVV10's, and its conduction-band bottom 0.18 eV above r²SCAN+rVV10's, whose gap is 1.76 eV with the supercell's settings. The 4f electrons of Tm are held in the core, so any band edge, level or trapping that they would bring is left out. Unless it is said below, a deep level stays put while those edges move, so its depth changes by that edge's shift.", "At the level (0/−1) the hole is localised on a single Se (one with 1 In, 1 Mg, 3 Na and 1 Tm neighbours), though it is at the point of spreading. Its energy is taken from the orbital that it empties, in the distorted cell with that orbital filled, since r²SCAN would spread it out, and moves with the valence-band top from r²SCAN to HSE06. In our tests holes that spread this far over their neighbours came out 0.2 to 0.3 eV too deep in a cell of the usual size. It isn't known whether the defect can turn positive, since no starting structure put a second hole into the first one's distortion.", "At a charge of −1, it has 6 Se at 2.79 Å, where Tm had 6 Se at 2.82 Å. At a charge of 0 the defect has the localised hole. 35% of its orbital is on one Se, with 32% in all on three more Se nearby. The first Se's bond to In, of 2.75 Å, lengthens by 0.05 Å, its bond to Mg, of 2.80 Å, lengthens by 0.27 Å, its bond to Tm, of 2.80 Å, lengthens by 0.03 Å, and its 3 bonds to Na, of 2.94 to 3.00 Å, lengthen by between 0.02 and 0.07 Å.", "At a charge of +1 it or the atoms near it can rearrange, but the best such structure that was found misses being stable by 0.10 eV where it comes nearest: it has 6 Se at 2.58 to 2.84 Å, where Tm had 6 Se at 2.82 Å, and lies 0.5 Å off the site, and 2 Se atoms have moved 0.7 Å towards the defect's site, and two Se have formed a bond of 2.48 Å.", "The competing phases have Tm only as trivalent, so a real phase with another valence could raise the defect's least cost. These energies put the crystal 19 meV per atom above its competing phases of other formulas, which is within the functional's error, so it is taken as level with them, which narrows the chemical potentials' range or fixes them.", "The following capture's numbers are only for information, and aren't settled, since the carrier is loosely trapped, and in GaN such a one's emission came out 0.8 eV too low. At a charge of 0 the defect can capture an electron from the conduction-band bottom, which frees 1.84 eV. The atoms then move, by 2.9 amu^½ Å in mass-weighted distance, and give 0.39 eV to phonons, so the emission peaks at 1.45 eV. Of that relaxation, 0.17 eV is the correction for the cell's size, mostly for the ions' polarisation beyond it. The motion and its forces are only those within the cell. By the forces that set off that motion, the phonons' mean energy is 20 meV, and so the Huang–Rhys factor is 20. That makes the band 0.21 eV wide at half its height in the cold, and 0.34 eV at 300 K. The two states' parabolas cross 1.4 eV up, which is the classical barrier to capture without light. Any error in HSE06's gap passes into these energies.", "With the Fermi level less than 1.28 eV below the conduction-band bottom its energy is below zero, so it would form until it had pushed the Fermi level back."]}, "run_times": {"this_property": ["Our DFT code, r²SCAN single point, 2 runs (12 atoms): 21 s (32 k-points) and 47 s (135 k-points) on 4 vCPUs (Intel Xeon).", "Our DFT code, r²SCAN single point with band energies (12 atoms, 32 k-points, bands at 84 k-points): 12 s on 16 vCPUs (AMD EPYC).", "Our DFT code, r²SCAN single point with band energies, 3 runs (12 atoms): from 13 s (32 k-points, bands at 11 k-points) to 25 s (84 k-points, bands at 4 k-points) on 4 vCPUs (Intel Xeon), summing to 57 s.", "Our DFT code, HSE06 single point with band energies (12 atoms, 36 k-points, bands at 2 k-points): 97 s on 16 vCPUs (AMD EPYC).", "Our DFT code, r²SCAN DFPT Γ-point phonons, permittivity and Born charges with their ground state (12 atoms, 60 k-points, 320-point k-mesh for the field's response in a reduced basis): 15 min on 16 vCPUs (Intel Xeon).", "pydefect, finite-size charge corrections, 15 runs: 1 to 2 s each on 4 vCPUs (AMD EPYC), summing to 27 s.", "Its runs, timed or not, include those on the perfect crystal, and any on an element, but not those behind its hull of competing phases."]}}